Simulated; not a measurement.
{"formula": "CrNbTe4", "space_group": "P2/m", "property": "orbital make-up of the electronic states", "method": {"name": "r²SCAN+rVV10, with Löwdin's projections of the states", "program": "our DFT code", "known_error": "In our tests on 61 crystals, our DFT code and VASP agreed within 0.05 eV on a centre and 1 point on a share nine times in ten, but another choice of orbitals often changes a share by 10 to 60% of itself, and typically moves a centre by 0.1 eV, or by 0.3 for an early metal's d and 0.7 for a metal's p."}, "notes": ["Our DFT code projects the states on free atoms' orbitals, made orthogonal by Löwdin's method, and our own script averages over energy, so counts and shares are approximate.", "A shell's centre is the mean energy of the middle 80% of its filled states, over all its element's atoms, and its marks are the means around their 10% and 90% points. Its count includes its share of the bonds, so a formally empty shell has one too.", "Energies are from the Fermi level, and states are counted down to −17 eV. A shell may have gaps between its marks, so its centre is a mean and needn't be a level. Weight in a distant band can pull a mark far out, and the centre too.", "Densities of states are of both spins, and are converged to about 5%, except beside narrow peaks and in dips. Those at the Fermi level are averaged over about 0.1 eV, so beside a steep edge they take in its tail.", "The rest of the states lies in shells that aren't named, such as most elements' outer s, or in no orbital, as between the atoms. Most metals' empty p shells aren't projected on, so their neighbours' counts and shares take in part of that weight.", "These states are calculated without spin–orbit coupling, which would split Te 5p.", "The remaining notes are on the crystal's structure and ground state.", "r²SCAN+rVV10 can give a metal moments that are too large, or that the real one lacks, and can choose the wrong order."], "values": {"filled_shells": {"Cr 3d": {"electrons_per_atom": 5.0, "centre_eV": -2.3, "lower_mark_eV": -4.4, "upper_mark_eV": -1.1}, "Nb 4d": {"electrons_per_atom": 4.2, "centre_eV": -2.89, "lower_mark_eV": null, "upper_mark_eV": -0.8}, "Te 5s": {"electrons_per_atom": 1.8, "centre_eV": -11.33, "lower_mark_eV": -12.2, "upper_mark_eV": -7.8}, "Te 5p": {"electrons_per_atom": 4.3, "centre_eV": -2.95, "lower_mark_eV": -4.8, "upper_mark_eV": -1.0}}, "states_at_the_fermi_level_per_eV_per_atom": 0.23, "mean_states_per_eV_per_atom_in_ranges_from_the_fermi_level": {"−1.5 to 0 eV": 0.55, "−0.3 to 0 eV": 0.24, "0 to 0.3 eV": 0.43, "0 to 1.5 eV": 0.71}, "shares_at_the_fermi_level_percent": {"Nb 4d": 48, "Te 5p": 33, "Cr 3d": 15, "Te 5s": 1, "the rest": 3}, "states_at_the_fermi_level_per_eV_per_atom_of_its_element": {"Cr 3d": 0.2, "Nb 4d": 0.66, "Te 5s": 0.003, "Te 5p": 0.11}}, "structure": {"cell": {"a": 6.457, "b": 3.751, "c": 6.807, "beta": 90.21}, "sites": [["Cr", "1a", 0, 0, 0], ["Nb", "1e", 0.5, 0.5, 0], ["Te", "2m", 0.3233, 0, 0.7423], ["Te", "2n", 0.1596, 0.5, 0.2476]], "relaxed_in": "r²SCAN+rVV10", "starting_structure": "a calculated one from the Alexandria database"}, "ground_state": {"method": "r²SCAN+rVV10", "program": "our DFT code", "energy_above_hull_meV_per_atom": 50, "magnetic_order": "antiferromagnetic"}, "notes_on_the_results": {"notes": ["Part of Nb 4d lies far down, among the s bands, which pull its lower mark down to −7.2 eV, so that isn't given as a value.", "Within 1.5 eV of the Fermi level the density of states, per eV and atom and averaged over about 0.1 eV, is highest (1.04) at +1.30 eV. Within 1.5 eV of the Fermi level it is lowest (0.20) at −0.05 eV.", "The remaining notes are on the crystal's structure and ground state.", "Spin–orbit coupling takes the ground state's density of states at the Fermi level from 0.23 to 0.29 per eV per atom."]}, "run_times": {"this_property": ["Our DFT code, r²SCAN+rVV10 single point with density of states (12 atoms, 160 k-points, 882-point k-mesh for the density of states, spin-polarised): 2.2 min on 16 vCPUs (Intel Xeon)."]}}